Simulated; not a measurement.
{"formula": "ZrW5Mo6", "space_group": "Immm", "property": "relaxed structure and formation energy", "method": {"name": "r²SCAN", "program": "dft", "known_error": "On alloys and other crystals with few anions or none in our tests, it missed measured formation enthalpies by 0.05 eV per atom and volumes by 1.5% on average. Its competing phases and elements may have used any of our builds. Put on one zero, their energies agreed within 0.13 meV per atom in nine of ten, but about one magnetic run in fifty ended in another state."}, "notes": ["A learned potential took the relaxation's first steps, and DFT finished it. No distortion of lower symmetry was looked for, except any that an order of spins or orbitals brings, so the crystal may be unstable against one.", "The values with spin–orbit coupling rest on a further run, with no atom moved. All the others leave it out.", "The hull is built from a list of measured and predicted phases of these elements, in the same method. Most of those were relaxed by a learned potential and then loosely by DFT, which in a few left the potential's cell as it was.", "In our tests the cohesive energies of 22 transition metals missed by 0.4 eV per atom on average, and a compound carries its elements' errors in proportion.", "The states at the Fermi level are averaged over about 0.1 eV.", "A label such as W1 counts that element's sites, in the structure's order.", "The formation energy is relative to ω-Zr (lower in r²SCAN than its usual form), bcc W and bcc Mo.", "Our list of phases has no other structure of this formula, so none was compared."], "structure": {"cell": {"a": 4.5, "b": 6.368, "c": 13.5}, "sites": [["Zr", "2a", 0, 0, 0], ["W", "2d", 0.5, 0, 0.5], ["W", "4i", 0, 0, 0.3338], ["W", "4j", 0.5, 0, 0.1688], ["Mo", "4h", 0, 0.2443, 0.5], ["Mo", "8l", 0, 0.2528, 0.1693]], "relaxed_in": "r²SCAN", "before_relaxation": {"source": "a calculated one from the Alexandria database", "space_group": "Immm", "cell": {"a": 4.519, "b": 6.394, "c": 13.575}, "sites": [["Zr", "2a", 0, 0, 0], ["W", "2d", 0.5, 0, 0.5], ["W", "4i", 0, 0, 0.3339], ["W", "4j", 0.5, 0, 0.1688], ["Mo", "4h", 0, 0.2442, 0.5], ["Mo", "8l", 0, 0.2526, 0.1692]]}}, "values": {"formation_energy_eV_per_atom": -0.02, "energy_above_hull_meV_per_atom": 19, "cohesive_energy_eV_per_atom": 6.63, "band_gap_eV": 0.0, "states_at_fermi_level_per_eV_per_atom": 0.42, "unenhanced_sommerfeld_coefficient_mJ_per_K2_per_mol_of_atoms": 1.0, "density_g_per_cm3": 13.62, "volume_Å3_per_atom": 16.12, "magnetic_order": "none", "formation_energy_with_spin_orbit_eV_per_atom": -0.012, "band_gap_with_spin_orbit_eV": 0.0, "states_at_fermi_level_with_spin_orbit_per_eV_per_atom": 0.44, "dimensions_of_bonding": 3, "is_polar": false, "nearest_neighbours_Å": {"W–Mo": 2.69, "Zr–Mo": 2.78}, "neighbours": {"Zr": "8 Mo (4 at 2.78 and 4 at 2.80 Å) and 6 W (2 at 3.18 and 4 at 3.20 Å)", "W1": "8 Mo (4 at 2.74 and 4 at 2.78 Å), 4 W at 3.18 Å and 2 Zr at 3.18 Å", "W2": "8 Mo (2 at 2.73, 2 at 2.74 and 4 at 2.75 Å) and 6 W (2 at 3.17 and 4 at 3.18 Å)", "W3": "8 Mo (2 at 2.69, 4 at 2.77 and 2 at 2.80 Å), 4 W (2 at 3.17 and 2 at 3.18 Å) and 2 Zr at 3.20 Å", "Mo1": "6 W (2 at 2.73, 2 at 2.74 and 2 at 2.80 Å), 2 Zr at 2.78 Å and 6 Mo (1 at 3.11, 4 at 3.21 and 1 at 3.26 Å)", "Mo2": "7 W at 2.69 to 2.78 Å, 1 Zr at 2.80 Å and 6 Mo at 3.13 to 3.22 Å"}, "lowest_mixture_of_other_formulas": [{"formula": "WMo", "space_group": "Pm-3m", "share_of_atoms": 0.75, "formation_energy_eV_per_atom": -0.008, "structure_is_from": "OQMD"}, {"formula": "ZrMo2", "space_group": "Fd-3m", "share_of_atoms": 0.188, "formation_energy_eV_per_atom": -0.13, "structure_is_from": "the Materials Project"}, {"formula": "ZrW2", "space_group": "Fd-3m", "share_of_atoms": 0.062, "formation_energy_eV_per_atom": -0.135, "structure_is_from": "the Materials Project"}], "energy_above_that_mixture_meV_per_atom": 19}, "notes_on_the_results": {"notes": ["No lower state came from starting with parallel spins."]}, "run_times": {"relaxation_and_ground_state": ["The learned potential PET-MAD, first guess at the structure, which DFT may not use (12 atoms): 10 s on 4 vCPUs (AMD EPYC).", "r²SCAN single point, 4 runs (12 atoms): from 12 s (200 k-points, light settings) to 23 s (200 k-points, spin-polarised, light settings) on 4 vCPUs (AMD EPYC), summing to 74 s.", "r²SCAN single point (12 atoms, 480 k-points): 12 s on 16 vCPUs (AMD EPYC).", "r²SCAN relaxation, 2 runs (12 atoms): 10 s (192 k-points, 5 steps) and 18 s (480 k-points, 4 steps) on 16 vCPUs (AMD EPYC).", "r²SCAN single point with band energies (12 atoms, 240 k-points, bands at 220 k-points): 10 s on 16 vCPUs (AMD EPYC).", "r²SCAN single point with density of states (12 atoms, 135 k-points, 1,080-point k-mesh for the density of states): 15 s on 16 vCPUs (AMD EPYC).", "r²SCAN+SOC single point with density of states (12 atoms, 135 k-points, 1,080-point k-mesh for the density of states): 38 s on 16 vCPUs (AMD EPYC).", "Together these used 33 vCPU-minutes."]}}